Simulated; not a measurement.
{"step": "AlI3* → AlI2* + I*", "covered_by": "Rh*, 16 in the cell, or 15.8 a nm²", "face": "RhAl(110)", "about": "Part of a network of reactions for the thermal atomic layer deposition of RhAl on itself. The slab was cut from the crystal at rev-vdW-DF2's lattice (a = 2.990 Å), and is 6.4 Å thick, with its lowest 50% of atoms held and Al and Rh outermost. In rev-vdW-DF2 it had the lowest surface energy of 8 endings of 5 low-index faces that aren't polar, each in its smallest cell, at chemical potentials midway between those of the film's equilibria with its two neighbouring solids. In rev-vdW-DF2's tests of this slab with Cl, CO and an adatom, a finer k-mesh than the energies' moved an energy of adsorption by up to 0.04 eV (2.3%), a wider cell (where the site was the same) by 0.009 eV (0.5%), and more held layers by 0.06 eV (3.7%), where the percentages are of those energies' mean size.", "method": "Plane-wave PAW DFT in our DFT code. rev-vdW-DF2 made the structures and vibrations, from starts that learned potentials proposed, and r²SCAN+rVV10, optB88-vdW and RPBE are single points on those structures. optB88-vdW is close kin to rev-vdW-DF2, so their agreement shows little. RPBE has no dispersion, so it binds large fragments too weakly, to the slab and to each other. A star marks what is adsorbed. Energies are electronic, with no zero-point energy unless they say so. PET-MAD ran with D3 dispersion. The slab is Al32Rh32, with its lowest 32 atoms held, in a cell of 1.01 nm² by 25 Å, with a dipole correction. Its k-mesh is 2×2 shifted for structures and 3×3 for energies, which are extrapolated from a Gaussian smearing of 0.2 eV. Each energy had a search for lower electronic states. rev-vdW-DF2's also tested for a magnet, and the other methods have spin only where it found one. In a bond or a structure the slab's atoms are marked (s) and the layer's (l), and z is from the slab's highest atom under the layer alone. Atoms count as bonded within 1.22 times the sum of their covalent radii plus 0.1 Å, and hollows of different stacking aren't told apart. Wavenumbers are with the slab held still, so by the reduced mass the stretch of a bond to one of its atoms is too low, by up to about half where that atom is much the lighter. The layer is held still too, so the stretch of a heavy atom's bond to one of its light atoms can be several times too low. The layer serves as the surface. Its atoms stay near their places in the lowest arrangement found in which all touch the slab, and none of the slab's moves by over about 1.8 Å. Each energy is taken against that layer alone. Whatever the equation names is added to the whole layer. Whether such a layer would form, or last at a process's temperature, isn't tested here. Each reactant and product is at its lowest found, in a cell of its own with the whole layer.", "the_layer_alone_in_rev-vdW-DF2": {"copies_by_their_bonds": {"Rh to 1 Al and 2 Rh": 6, "Rh to 2 Al and 1 Rh": 6, "Rh to 2 Al and 2 Rh": 4}, "contacts_of_bonding_length_between_copies": {"Rh–Rh": 44}}, "search": "The learned potential PET-MAD began 18 scans and 40 guesses with the bonds half made, and refined the lowest. Another search began from a low pose of AlI3* that DFT had relaxed, and DFT also tried pulling that apart. DFT tried only the lowest few paths, and a lower one may exist. Moves between sites are taken to be faster than the step.", "known_errors": ["Against 15 barriers of small molecules on Ru, Rh, Ir and NiAl, derived from measurements (three are those of functionals that match molecular beams, one of them RPBE), the mean absolute error was 0.41 eV (46% of the mean size) in rev-vdW-DF2, 0.50 (55%) in r²SCAN+rVV10, 0.35 (39%) in optB88-vdW and 0.16 (18%) in RPBE. On average rev-vdW-DF2 put the 7 from the gas 0.56 eV (77%) too low, the 5 splittings on the surface 0.29 eV (31%) too low and the 3 recombinations 0.28 eV (22%) too high. In rev-vdW-DF2, 29 differences between them of over 0.2 eV (0.87 on average) were 58% off, and 86% had the right sign. So rev-vdW-DF2 missed our pass mark (0.2 eV and 25%, with differences under 50% off and 85% right in sign). RPBE met it. Trends between faces are barely tested. No measured case had a halogen, a precursor or a large ligand, or was on Mo or a silicide.", "In all 26 whole reactions that were checked against tabulated enthalpies (of metal halides, carbonyls and RuO₄), all four methods put the way from the gaseous precursor to the film too far uphill, by a mean 1.6 to 1.9 eV a molecule (47% to 57% of the mean size). Their spread doesn't show this error, and how it's shared among the steps is unknown.", "That check is of clean faces. Among spectators only two values were checked, water's binding among O on Ru and CO's barrier to burning among O on Rh (with 0.44 of a layer, against the measured 0.5), and the mean absolute error was 0.18 eV (20% of the mean size) in rev-vdW-DF2, 0.33 (37%) in r²SCAN+rVV10, 0.18 (21%) in optB88-vdW and 0.27 (30%) in RPBE. These are too few for a pass.", "A lower arrangement may exist. A fragment that is no step's reactant has seldom had such a start.", "Of 161 random states and tops on covered faces, a search twice as long from another seed found one lower by over 0.1 eV for 29 (18%), by 1.12 eV at most, and only a higher one for 25. It found one for 1 of the 2 that had none.", "In 14 random cases with no spin in the narrower cells, VASP's r²SCAN+rVV10 gave the saddles' heights over their two ends within 0.008 eV of this program's on average (1.0% of their mean size), and 0.04 eV at worst."], "outcome": "The top is a saddle that was converged on DFT's forces, with a negative curvature along its mode. DFT relaxations from its two sides gave the structures before and after it. Those could stop at 0.05 eV/Å, so either may be a shelf and no true minimum. The Al–I distance is already 3.40 Å in the minimum before this saddle, as such a bond is stretched in the reactant too.", "top_above_the_reactants_eV": {"covered": {"rev-vdW-DF2": 0.29, "r²SCAN+rVV10": 0.35, "optB88-vdW": 0.25, "RPBE": 0.26, "range": "0.10 eV, 35% of their mean size (0.10 eV without RPBE)"}}, "top_above_the_free_molecule_eV": {"covered": {"rev-vdW-DF2": -4.74, "r²SCAN+rVV10": -5.24, "optB88-vdW": -4.54, "RPBE": -2.9, "range": "2.34 eV, 54% of their mean size (0.70 eV without RPBE)", "signs": "agree"}}, "rates": {"about": "By transition-state theory, at kT/h over the highest in free energy of the top and the two sides, with no tunnelling, diffusion or count of equivalent paths. Where two fragments meet, a constant is per site, and is to be multiplied by both coverages. The adsorbate's atoms vibrate harmonically on a rigid slab, with imaginary modes and those under 50 cm⁻¹ raised to that, which understates the entropy of what is loosely bound. They leave out the layer's own vibrations and the entropy of its arrangements. The products apart have no energy here, so no rise to them is counted.", "°C": [200, 300, 400], "forward": {"rev-vdW-DF2_zero_point_change_to_the_top_eV": -0.01, "rev-vdW-DF2_prefactor_over_the_top_at_300_°C_per_s": "2.2e+12", "log10_rate_constant_per_s": {"rev-vdW-DF2": [9.3, 9.8, 10.2], "r²SCAN+rVV10": [8.7, 9.3, 9.8], "optB88-vdW": [9.7, 10.2, 10.5], "RPBE": [9.6, 10.1, 10.5], "range": [1.0, 0.9, 0.7], "range_without_RPBE": [1.0, 0.9, 0.7]}}, "from_the_gas": {"about": "Of an ideal gas that is trapped at every collision, and then either leaves or takes this step, on 15 sites a nm².", "collisions_per_site_and_s_at_10_Pa": [4000.0, 3600.0, 3400.0], "log10_chance_per_collision": {"rev-vdW-DF2": [0.0, 0.0, 0.0], "r²SCAN+rVV10": [0.0, 0.0, 0.0], "optB88-vdW": [0.0, 0.0, 0.0], "RPBE": [0.0, 0.0, 0.0], "range": [0.0, 0.0, 0.0], "range_without_RPBE": [0.0, 0.0, 0.0]}}}, "in_rev-vdW-DF2": {"apart": {"AlI3*": "Al to 4 Rh; I to 3 Rh; I to 4 Rh"}, "along_the_path": {"before": {"eV_against_the_top_on_the_structures_mesh": -0.28, "parting_Al1–I3_Å": 3.4, "bonded": "Al to 4 Rh; I to 3 Rh; I to 4 Rh"}, "top": {"eV_against_the_top_on_the_structures_mesh": 0.0, "parting_Al1–I3_Å": 4.05, "bonded": "Al to 4 Rh; I to 3 Rh; I to 4 Rh"}, "after": {"eV_against_the_top_on_the_structures_mesh": -0.07, "parting_Al1–I3_Å": 4.49, "bonded": "Al to 4 Rh; I to 3 Rh; I to 4 Rh"}}, "at_the_top": {"bonds_to_the_slab_Å": {"Al1–Rh(l)": [2.41, 2.43, 2.51, 2.85], "I3–Rh(l)": [2.59, 2.66, 3.08], "I4–Rh(l)": [2.6, 2.67, 2.73, 2.82]}, "own_bonds_Å": {"Al1–I2": 2.51, "Al1–I4": 3.12}, "bader_charge_e": 1.12, "bader_charges_e": {"Al1": 1.86, "I2": -0.68, "I3": -0.04, "I4": -0.01}, "work_function_eV": {"the_layer_alone": 5.35, "with_it": 5.11}, "wavenumbers_cm-1": "37i 24 28 79 80 82 96 129 131 185 223 420", "structure_Å": "Al1 0.00 0.00 3.80; I2 0.31 -0.01 6.28; I3 0.76 -3.95 4.22; I4 -3.09 -0.29 4.02; Rh(l) 1.12 1.32 2.09; Rh(l) -1.53 1.33 2.32; Rh(l) -1.68 -1.34 1.93; Rh(l) 0.95 -1.43 2.11; Rh(l) 2.16 -3.80 1.96; Rh(l) 0.68 -6.16 2.08; Rh(l) -0.56 -3.77 2.00; Rh(l) -4.20 1.30 2.18; Rh(l) -4.36 -1.44 2.05"}}, "notes": ["On the clean face's lowest proposed path DFT found no saddle, as it only falls towards the products, so there is no top to compare."], "doubts": ["Some of these results are doubtful; see the notes after them."], "notes_on_the_results": {"doubts": ["AlI3* moves an atom of the slab or the layer by 0.82 Å, so it doesn't simply lie on the face as that was cut.", "AlI3* is 0.18 eV higher in rev-vdW-DF2 in the lowest pose found with no bond past the usual limit.", "In rev-vdW-DF2 1 of 6 starts of AlI3* didn't stay as they were. The lowest of those became AlI* + 2 I*, 0.23 eV above the given state, which may be short-lived.", "On PET-MAD 109 of 112 starts of AlI3* broke up, so it may split as it lands. Its state is only the lowest that stayed whole.", "In AlI3* one Al–I bond is 3.13 Å, against another's 2.51, so that ligand has nearly left.", "The top moves an atom of the slab or the layer by 0.78 Å, so it doesn't simply lie on the face as that was cut."]}, "run_times": ["a search for a fragment's layers with the learned potential PET-MAD (88 atoms): 1,387 s on 16 vCPUs (AMD EPYC).", "anneals by molecular dynamics, and relaxations with a learned potential, and not DFT (80 atoms): 131 s on one shared H100.", "relaxations with a learned potential, and not DFT (80 atoms): 2 s on one shared H100.", "rev-vdW-DF2 relaxation of a slab in our DFT code, 5 runs (80 atoms): 51 to 222 s each on 16 vCPUs (AMD EPYC).", "rev-vdW-DF2 single point on a slab in our DFT code, with a search for lower electronic states, 4 runs (80 to 84 atoms): 24 to 355 s each on 16 vCPUs (AMD EPYC, Intel Xeon).", "a search for a fragment's poses with the learned potential PET-MAD (84 atoms): 1,316 s on 16 vCPUs (Intel Xeon).", "a search for a step's saddles with the learned potential PET-MAD, 2 runs (84 atoms): 605 to 1,394 s each on 16 vCPUs (AMD EPYC).", "rev-vdW-DF2 search for a saddle and its ends in our DFT code, with the learned potential PET-MAD choosing the steps, 3 runs (84 atoms): 1,238 to 1,827 s each on 16 vCPUs (AMD EPYC, Intel Xeon).", "r²SCAN+rVV10 single point on a slab in our DFT code, with a search for lower electronic states, 2 runs (80 to 84 atoms): 124 to 146 s each on 16 vCPUs (AMD EPYC, Intel Xeon).", "optB88-vdW single point on a slab in our DFT code, with a search for lower electronic states, 2 runs (80 to 84 atoms): 48 to 65 s each on 16 vCPUs (Intel Xeon).", "RPBE single point on a slab in our DFT code, with a search for lower electronic states, 2 runs (80 to 84 atoms): 53 to 63 s each on 16 vCPUs (AMD EPYC, Intel Xeon).", "rev-vdW-DF2 force constants of an adsorbate by finite differences in our DFT code (84 atoms): 382 s on 16 vCPUs (Intel Xeon)."]}